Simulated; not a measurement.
{"formula": "Ba2V3O9", "space_group": "P2_1", "property": "magnetic ground state among collinear orders", "method": {"name": "r²SCAN", "program": "dft", "known_error": "On insulators without a U in our tests, it told rightly whether a magnet has a net moment or is an antiferromagnet in 124 of 135, missed measured ordered moments by 0.4 μB on average, and gave an order to 9 of 22 that really have none."}, "notes": ["The moments are spins alone, and a site's is that within a sphere whose radius is about 0.4 of its atom's shortest bond.", "A label such as V3 counts that element's sites, in the structure's order."], "caution": "Some of these results are doubtful; see the notes after them.", "structure": {"cell": {"a": 8.336, "b": 5.882, "c": 9.364, "beta": 114.54}, "sites": [["Ba", "2a", 0.2044, 0, 0.09], ["Ba", "2a", 0.2037, 0.5317, 0.7324], ["V", "2a", 0.0839, 0.5011, 0.309], ["V", "2a", 0.4861, 0.506, 0.1837], ["V", "2a", 0.4761, 0.2271, 0.4905], ["O", "2a", 0.0096, 0.7383, 0.2005], ["O", "2a", 0.0182, 0.2818, 0.181], ["O", "2a", 0.0163, 0.964, 0.5717], ["O", "2a", 0.2771, 0.5125, 0.0493], ["O", "2a", 0.3231, 0.5055, 0.4254], ["O", "2a", 0.3375, 0.0123, 0.4247], ["O", "2a", 0.3786, 0.9901, 0.9065], ["O", "2a", 0.4822, 0.7599, 0.7014], ["O", "2a", 0.4743, 0.2539, 0.7015]], "relaxed_in": "r²SCAN", "starting_structure": "a measured one from the Crystallography Open Database"}, "values": {"magnetic_order": "antiferromagnetic", "kind_of_order_is_decided_in_this_method": true, "net_moment_μB_per_formula_unit": 0.0, "site_moments_μB": {"V3": [0.69, -0.69], "O6": [0.08, -0.08]}, "list_of_orders": [{"order": "spins opposed in all of the V3–V3 pairs at 2.96 Å, all at 8.34 Å and all at 9.36 Å", "energy_meV_per_magnetic_atom": -3.5}, {"order": "the ground state's order (spins opposed in all of the V3–V3 pairs at 2.96 Å, none at 8.34 Å and none at 9.36 Å)", "energy_meV_per_magnetic_atom": -3.5}, {"order": "spins opposed in all of the V3–V3 pairs at 2.96 Å, none at 8.34 Å and all at 9.36 Å", "energy_meV_per_magnetic_atom": -3.5}, {"order": "spins opposed in all of the V3–V3 pairs at 2.96 Å, all at 8.34 Å and none at 9.36 Å", "energy_meV_per_magnetic_atom": -3.5}, {"order": "parallel spins", "energy_meV_per_magnetic_atom": 0}]}, "ground_state": {"method": "r²SCAN", "program": "dft", "energy_above_hull_meV_per_atom": 3}, "notes_on_the_results": {"notes": ["By their coarse meshes of k-points, the list's energies can be several meV off.", "Spins are opposed in all of the V3–V3 pairs at 2.96 Å. The spins form alternating (010) layers, 2.9 Å apart.", "This is the lowest state found from 13 collinear starts. The list's distances and energies, per magnetic atom, are from rougher runs with fewer k-points, on the structure relaxed from parallel spins. With the full k-points, and relaxed only where that promised a gain, this state lies 3.5 meV per magnetic atom below parallel spins. The list leaves out further states, from −1.8 up. The atoms that count as magnetic here are 1/3 of the V.", "Without a U, the gap in r²SCAN of a compound with moments on an open d shell can be several times too narrow."]}}